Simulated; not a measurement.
{"formula": "(NH4)2Pd(C2O4)2·2H2O", "space_group": "P2_1/c", "property": "relaxed structure and formation energy", "method": {"name": "r²SCAN+rVV10", "program": "dft", "known_error": "On molecular and organic crystals with hydrogen in our tests, none with a Hubbard U, it put 14 formation energies 0.1 eV per atom below their measured enthalpies, and made volumes 5% too small, on average. Its competing phases and elements may have used any of our builds. Put on one zero, their energies agreed within 0.13 meV per atom in nine of ten, but about one magnetic run in fifty ended in another state."}, "notes": ["The hull is built from a list of measured and predicted phases of these elements, in the same method. Most of those were relaxed by a learned potential and then loosely by DFT, which in a few left the potential's cell as it was.", "In our tests the cohesive energies of 22 transition metals missed by 0.4 eV per atom on average, and a compound carries its elements' errors in proportion.", "The formation energy leaves out zero-point energy, which matters with so much hydrogen, and in our tests those of compounds rich in N–H bonds lay 0.06 to 0.19 eV per atom below their measured enthalpies.", "The cohesive energy is relative to free atoms, and not to free molecules.", "A label such as H1 counts that element's sites, in the structure's order.", "The formation energy is relative to N₂ molecules, H₂ molecules, fcc Pd (ferromagnetic in r²SCAN+rVV10, unlike the real metal; the moments lower that metal by about 10 meV per Pd atom), graphite and O₂ molecules.", "Our list of phases has no other structure of this formula, so none was compared.", "In a crystal of molecules, the gap in r²SCAN+rVV10 was typically 35 to 45% narrower than by G₀W₀ in our tests."], "values": {"formation_energy_eV_per_atom": -0.912, "energy_above_hull_meV_per_atom": 79, "cohesive_energy_eV_per_atom": 4.41, "band_gap_eV": 2.75, "gap_is_direct": true, "least_direct_gap_eV": 2.75, "density_g_per_cm3": 2.26, "volume_Å3_per_atom": 9.0, "magnetic_order": "none", "dimensions_of_bonding": 0, "is_polar": false, "nearest_neighbours_Å": {"H–O": 0.97, "N–H": 1.03, "C–O": 1.22, "Pd–O": 2.01}, "neighbours": {"N": "4 H (3 at 1.03 and 1 at 1.04 Å)", "H1 and H2": "1 O at 0.97 Å, facing 1 O at 1.91 to 1.94 Å (O–H···O 155 to 167°)", "H3, H4, H5 and H6": "1 N at 1.03 to 1.04 Å, facing 1 O at 1.79 to 1.97 Å (N–H···O 151 to 169°)", "Pd": "4 O at 2.01 Å [PdO₄ square, angles 83 to 97°]", "C1 and C2": "2 O at 1.22 to 1.29 Å (124 to 125° apart) and 1 C at 1.54 Å", "O1": "2 H at 0.97 Å (105° apart)", "O2 and O3": "1 C at 1.29 Å and 1 Pd at 2.01 Å (C–O–Pd 112°)", "O4 and O5": "1 C at 1.22 to 1.23 Å"}, "lowest_mixture_of_other_formulas": [{"formula": "NH4HCO3", "space_group": "Pccn", "share_of_atoms": 0.69, "formation_energy_eV_per_atom": -0.965, "structure_is_from": "the Materials Project"}, {"formula": "CO2", "space_group": "Pa-3", "share_of_atoms": 0.155, "formation_energy_eV_per_atom": -1.384, "structure_is_from": "the Materials Project"}, {"formula": "H2O", "space_group": "R-3", "share_of_atoms": 0.103, "formation_energy_eV_per_atom": -1.067, "structure_is_from": "the Materials Project"}, {"formula": "Pd", "share_of_atoms": 0.035}, {"formula": "C", "share_of_atoms": 0.017}], "energy_above_that_mixture_meV_per_atom": 79}, "measured": ["The calculation began from the structure of COD 8103053 (Zeitschrift für Kristallographie - New Crystal Structures 225, 423, 2010).", "Measured: volume 9.69 Å³/atom (298 K, diffraction)."], "structure": {"cell": {"a": 6.561, "b": 13.879, "c": 6.019, "beta": 107.75}, "sites": [["N", "4e", 0.4286, 0.1502, 0.0203], ["H", "4e", -0.0189, 0.2641, 0.4865], ["H", "4e", 0.1127, 0.1742, 0.4672], ["H", "4e", 0.3009, 0.1885, 0.0443], ["H", "4e", 0.3801, 0.11, 0.8701], ["H", "4e", 0.4604, 0.7009, 0.4889], ["H", "4e", 0.5028, 0.6061, 0.3398], ["Pd", "2a", 0, 0, 0], ["C", "4e", 0.2502, 0.5094, 0.962], ["C", "4e", 0.2672, 0.6091, 0.8559], ["O", "4e", 0.1048, 0.2264, 0.5722], ["O", "4e", 0.1322, 0.0531, 0.3228], ["O", "4e", 0.1704, 0.6176, 0.6352], ["O", "4e", 0.3488, 0.006, 0.6681], ["O", "4e", 0.3708, 0.6726, 0.9813]], "relaxed_in": "r²SCAN+rVV10", "before_relaxation": {"source": "a measured one from the Crystallography Open Database", "space_group": "P2_1/c", "cell": {"a": 6.779, "b": 14.376, "c": 6.177, "beta": 111.05}, "sites": [["N", "4e", 0.4451, 0.1527, 0.0091], ["H", "4e", 0.02, 0.249, 0.48], ["H", "4e", 0.118, 0.185, 0.466], ["H", "4e", 0.338, 0.186, 0.004], ["H", "4e", 0.409, 0.116, 0.898], ["H", "4e", 0.451, 0.691, 0.498], ["H", "4e", 0.489, 0.62, 0.361], ["Pd", "2a", 0, 0, 0], ["C", "4e", 0.2501, 0.5111, 0.9646], ["C", "4e", 0.2567, 0.6088, 0.86], ["O", "4e", 0.128, 0.2239, 0.5519], ["O", "4e", 0.137, 0.0501, 0.3211], ["O", "4e", 0.155, 0.6166, 0.6396], ["O", "4e", 0.3507, 0.0031, 0.6698], ["O", "4e", 0.3556, 0.6711, 0.9855]]}}, "notes_on_the_results": {"notes": ["DFT reaches this structure both by itself and after a learned potential has taken the relaxation's first steps. No distortion of lower symmetry was looked for, except any that an order of spins or orbitals brings, so the crystal may be unstable against one.", "Its volume ends 7% smaller than in the measured structure from which it began. The calculation leaves out thermal and zero-point expansion.", "The strongest bonds, judged by their lengths, form separate PdC₄O₈, NH₄ and H₂O groups, and the shortest contact between those is H–O at 1.79 Å. Between atoms other than H it is N–O at 2.79 Å.", "No moments survive from a start with parallel spins.", "The band gap is direct, at the zone-boundary point k = (0.5, 0, 0). Here k is in the reciprocal axes of the conventional cell."]}, "run_times": {"relaxation_and_ground_state": ["The learned potential PET-MAD, first guess at the structure, which DFT may not use (58 atoms): 16 s on 4 vCPUs (Intel Xeon).", "r²SCAN+rVV10 single point, 2 runs (58 atoms, 18 k-points, spin-polarised): 11 to 19 s each on 16 vCPUs.", "r²SCAN+rVV10 relaxation, 4 runs (58 atoms): from 11 s (12 k-points, 9 steps) to 41 s (18 k-points, 12 steps) on 16 vCPUs, summing to 87 s.", "r²SCAN+rVV10 single point with band energies, 2 runs (58 atoms, 18 k-points): 20 s (bands at 37 k-points) and 32 s (bands at 56 k-points) on 16 vCPUs.", "Together these used 46 vCPU-minutes."]}}